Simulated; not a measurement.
{"formula": "C12H38CuN16O12", "space_group": "P-1", "property": "relaxed structure and formation energy", "method": {"name": "r²SCAN+rVV10", "program": "dft", "known_error": "On molecular and organic crystals with hydrogen in our tests, none with a Hubbard U, it put 14 formation energies 0.1 eV per atom below their measured enthalpies, and made volumes 5% too small, on average. Its competing phases and elements may have used any of our builds. Put on one zero, their energies agreed within 0.13 meV per atom in nine of ten, but about one magnetic run in fifty ended in another state."}, "notes": ["The hull is built from a list of measured and predicted phases of these elements, in the same method. Most of those were relaxed by a learned potential and then loosely by DFT, which in a few left the potential's cell as it was.", "In our tests the cohesive energies of 22 transition metals missed by 0.4 eV per atom on average, and a compound carries its elements' errors in proportion.", "The formation energy leaves out zero-point energy, which matters with so much hydrogen, and in our tests those of compounds rich in N–H bonds lay 0.06 to 0.19 eV per atom below their measured enthalpies.", "The cohesive energy is relative to free atoms, and not to free molecules.", "An organic compound can lie far above the hull and still keep, since its bonds change only over high barriers.", "The groups are judged by their atoms' distances, and leave out bonds to metals.", "A label such as C1 counts that element's sites, in the structure's order.", "The formation energy is relative to fcc Cu, graphite, O₂ molecules, N₂ molecules and H₂ molecules.", "Our list of phases has no other structure of this formula, so none was compared.", "Without a U, the gap in r²SCAN+rVV10 of a compound with moments on an open d shell can be several times too narrow.", "r²SCAN+rVV10 can choose the wrong magnetic order, or give one to a crystal that really has none."], "caution": "Some of these results are doubtful; see the notes after them.", "structure": {"cell": {"a": 7.567, "b": 8.659, "c": 10.638, "alpha": 91.29, "beta": 104.34, "gamma": 105.17}, "sites": [["Cu", "1a", 0, 0, 0], ["C", "2i", 0.0717, 0.46, 0.5336], ["C", "2i", 0.1652, 0.4971, 0.2323], ["C", "2i", 0.2222, 0.843, 0.907], ["C", "2i", 0.2572, 0.3826, 0.9406], ["C", "2i", 0.2967, 0.8642, 0.0512], ["C", "2i", 0.4448, 0.046, 0.5257], ["O", "2i", 0.0077, 0.1147, 0.2653], ["O", "2i", 0.2334, 0.0698, 0.6315], ["O", "2i", 0.2578, 0.9486, 0.2434], ["O", "2i", 0.2667, 0.3775, 0.2588], ["O", "2i", 0.3132, 0.2741, 0.032], ["O", "2i", 0.3651, 0.4614, 0.6383], ["N", "2i", 0.0162, 0.3029, 0.5493], ["N", "2i", 0.0781, 0.9018, 0.8652], ["N", "2i", 0.1877, 0.9141, 0.1104], ["N", "2i", 0.2439, 0.5525, 0.5764], ["N", "2i", 0.2988, 0.768, 0.832], ["N", "2i", 0.3197, 0.9646, 0.5811], ["N", "2i", 0.4601, 0.8332, 0.1101], ["N", "2i", 0.4791, 0.2038, 0.5118], ["H", "2i", 0.0301, 0.4583, 0.2574], ["H", "2i", 0.1155, 0.7655, 0.4995], ["H", "2i", 0.1028, 0.3586, 0.9119], ["H", "2i", 0.1164, 0.2441, 0.5789], ["H", "2i", 0.1348, -0.0049, 0.6666], ["H", "2i", 0.1682, 1.0042, 0.2665], ["H", "2i", 0.1786, 0.2787, 0.2789], ["H", "2i", 0.1374, 0.5161, 0.1288], ["H", "2i", 0.2493, 0.6102, 0.2896], ["H", "2i", 0.2659, 0.7761, 0.7344], ["H", "2i", 0.3043, 0.3648, 0.8537], ["H", "2i", 0.2941, 0.3065, 0.1163], ["H", "2i", 0.3224, 0.5073, 0.9819], ["H", "2i", 0.4201, 0.7379, 0.8714], ["H", "2i", 0.4136, 0.2702, 0.5537], ["H", "2i", 0.4101, 0.7373, 0.5227], ["H", "2i", 0.4924, 0.5378, 0.6636], ["H", "2i", 0.452, 0.1855, 0.9432], ["H", "2i", 0.5186, 0.867, 0.2066]], "relaxed_in": "r²SCAN+rVV10", "before_relaxation": {"source": "a measured one from the Crystallography Open Database", "space_group": "P-1", "cell": {"a": 7.567, "b": 8.874, "c": 10.867, "alpha": 92.05, "beta": 103.33, "gamma": 104.96}, "sites": [["Cu", "1a", 0, 0, 0], ["C", "2i", 0.0721, 0.4615, 0.5328], ["C", "2i", 0.1807, 0.4989, 0.2349], ["C", "2i", 0.2267, 0.8462, 0.9104], ["C", "2i", 0.2357, 0.3711, 0.9294], ["C", "2i", 0.2997, 0.8707, 0.0518], ["C", "2i", 0.4454, 0.0458, 0.5273], ["O", "2i", 0.0003, 0.1173, 0.2585], ["O", "2i", 0.2349, 0.0698, 0.6337], ["O", "2i", 0.2596, 0.9579, 0.2399], ["O", "2i", 0.2699, 0.3745, 0.2516], ["O", "2i", 0.298, 0.2702, 0.0203], ["O", "2i", 0.3613, 0.4648, 0.639], ["N", "2i", 0.0201, 0.3067, 0.5395], ["N", "2i", 0.083, 0.9019, 0.8702], ["N", "2i", 0.1942, 0.9257, 0.1079], ["N", "2i", 0.2401, 0.5552, 0.5802], ["N", "2i", 0.3044, 0.7704, 0.8375], ["N", "2i", 0.3203, 0.9652, 0.5812], ["N", "2i", 0.459, 0.8365, 0.1099], ["N", "2i", 0.4834, 0.2002, 0.5169], ["H", "2i", 0.0433, 0.4548, 0.2126], ["H", "2i", 0.097, 0.7481, 0.4953], ["H", "2i", 0.0989, 0.3535, 0.9151], ["H", "2i", 0.103, 0.2596, 0.5788], ["H", "2i", 0.1507, 0.0183, 0.6664], ["H", "2i", 0.1845, 0.9959, 0.2685], ["H", "2i", 0.188, 0.305, 0.267], ["H", "2i", 0.2183, 0.5586, 0.1666], ["H", "2i", 0.2195, 0.5685, 0.3141], ["H", "2i", 0.2577, 0.7548, 0.7546], ["H", "2i", 0.2658, 0.3478, 0.849], ["H", "2i", 0.291, 0.308, 0.085], ["H", "2i", 0.2999, 0.4807, 0.9621], ["H", "2i", 0.4018, 0.7364, 0.8726], ["H", "2i", 0.4208, 0.2564, 0.5483], ["H", "2i", 0.429, 0.7546, 0.5214], ["H", "2i", 0.4731, 0.5217, 0.661], ["H", "2i", 0.4764, 0.201, 0.9353], ["H", "2i", 0.4989, 0.8515, 0.1933]]}}, "values": {"formation_energy_eV_per_atom": -0.312, "energy_above_hull_meV_per_atom": 314, "cohesive_energy_eV_per_atom": 4.06, "band_gap_eV": 1.5, "gap_is_direct": false, "least_direct_gap_eV": 1.84, "density_g_per_cm3": 1.69, "volume_Å3_per_atom": 8.21, "magnetic_order": "ferromagnetic", "kind_of_order_is_decided_in_this_method": false, "net_moment_μB_per_formula_unit": 1.0, "covalent_groups_of_non_metals_per_formula_unit": {"C2H6N4O2": 2, "CH4O": 4, "C2H5N4O2": 2}, "dimensions_of_bonding": 0, "is_polar": false, "nearest_neighbours_Å": {"O–H": 0.98, "N–H": 1.01, "C–H": 1.09, "C–N": 1.3, "O–N": 1.37, "Cu–N": 1.93}, "neighbours": {"Cu": "4 N (2 at 1.93 and 2 at 1.94 Å) [CuN₄ square, angles 82 to 98°]", "C1, C3, C5 and C6": "2 N at 1.30 to 1.34 Å (125 to 126° apart) and 1 C at 1.48 to 1.49 Å", "C2 and C4": "3 H at 1.09 Å and 1 O at 1.43 to 1.44 Å", "O1": "1 N at 1.37 Å", "O2, O3 and O6": "1 H at 0.98 to 1.01 Å and 1 N at 1.38 to 1.42 Å", "O4 and O5": "1 H at 0.99 to 1.00 Å and 1 C at 1.43 to 1.44 Å", "N1, N5, N7 and N8": "2 H at 1.01 to 1.02 Å (117 to 118° apart) and 1 C at 1.34 Å", "N2 and N3": "1 C at 1.30 to 1.31 Å, 1 O at 1.37 to 1.38 Å (C–N–O 116 to 119°) and 1 Cu at 1.93 to 1.94 Å", "N4 and N6": "1 C at 1.30 Å and 1 O at 1.41 to 1.42 Å (C–N–O 110°)", "H1, H3, H8, H9, H11 and H13": "1 C at 1.09 Å", "H2 and H16": "1 N at 1.02 Å, facing 1 N at 1.95 to 2.00 Å (N–H···N 156 to 158°)", "H4 and H18": "1 N at 1.01 to 1.02 Å, facing 1 O at 1.86 to 1.97 Å (N–H···O 161 to 165°)", "H5, H6, H7 and H12": "1 O at 0.99 to 1.01 Å, facing 1 O at 1.57 to 1.73 Å (O–H···O 163 to 176°)", "H10": "1 N at 1.01 Å, facing 1 N at 2.36 Å (N–H···N 140°)", "H14, H15 and H19": "1 N at 1.01 Å, facing 1 O at 2.02 to 2.15 Å (N–H···O 149 to 168°)", "H17": "1 O at 0.98 Å, facing 1 O at 1.75 Å (O–H···O 161°)"}, "lowest_mixture_of_other_formulas": [{"formula": "NH4CH2O2N", "space_group": "Ibam", "share_of_atoms": 0.835, "formation_energy_eV_per_atom": -0.731, "structure_is_from": "the Materials Project"}, {"formula": "C3H6N6", "space_group": "P2_1/c", "share_of_atoms": 0.063, "formation_energy_eV_per_atom": -0.23}, {"formula": "C", "share_of_atoms": 0.063}, {"formula": "N2", "space_group": "P4_2/mnm", "share_of_atoms": 0.025, "formation_energy_eV_per_atom": -0.047, "structure_is_from": "the Materials Project"}, {"formula": "Cu", "share_of_atoms": 0.013}], "energy_above_that_mixture_meV_per_atom": 314}, "measured": ["The calculation began from the structure of COD 2236338 (Liu et al., Acta Crystallographica E, 2012, doi:10.1107/S1600536812036811)."], "notes_on_the_results": {"notes": ["DFT reaches this structure both by itself and after a learned potential has taken the relaxation's first steps. No distortion of lower symmetry was looked for, except any that an order of spins or orbitals brings, so the crystal may be unstable against one.", "The strongest bonds, judged by their lengths, form separate CuC₄O₄N₈H₁₀, C₂H₆O₂N₄ and CH₄O groups, and the shortest contact between those is O–H at 1.57 Å. Between atoms other than H it is O–O at 2.57 Å.", "The magnetic order is undecided, since the lowest states are too close to rank with confidence. The spins lie 7.6 Å or more apart and hardly couple, so they would be paramagnetic at all but the lowest temperatures.", "The band gap runs from the top of the valence bands at the zone-boundary point k = (0.5, 0, 0) in the majority spin to the bottom of the conduction bands at Γ in the other. The least direct gap within one spin lies at the zone-boundary point k = (0.5, 0, −0.5). Here k is in the reciprocal axes of the conventional cell."]}, "run_times": {"relaxation_and_ground_state": ["The learned potential PET-MAD, first guess at the structure, which DFT may not use (79 atoms): 75 s on 4 vCPUs (AMD EPYC).", "r²SCAN+rVV10 single point, 17 runs: from 10 s (79 atoms, 12 k-points, light settings) to 32 s (158 atoms, 6 k-points, spin-polarised, light settings) on 16 vCPUs, summing to 4.6 min.", "r²SCAN+rVV10 relaxation, 6 runs (spin-polarised): from 61 s (79 atoms, 12 k-points, 13 steps) to 2.8 min (79 atoms, 18 k-points, 19 steps) on 16 vCPUs, summing to 10 min.", "r²SCAN+rVV10 single point with band energies, 2 runs (79 atoms, 80 k-points, spin-polarised): 1.8 min (bands at 90 k-points) and 2.4 min (bands at 96 k-points) on 16 vCPUs.", "Together these used 5.2 vCPU-hours."]}}